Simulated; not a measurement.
{"formula": "Lu(SeO3)F", "space_group": "P2_1/m", "property": "point defect", "of": {"defect": "F vacancy"}, "method": {"name": "HSE06 supercell at one k-point, with the atoms held where r²SCAN left them after a search in PBEsol, and corrected for its size", "program": "VASP 6.6.1, with our DFT code for the band gap and the permittivities, and pydefect 0.10.1 for the correction", "known_error": "Seven anion vacancies' levels were 0.5 eV from measured ones on average."}, "notes": ["Charges from +1 to −1 were calculated, in a supercell of 48 atoms whose images lie 9.5 Å apart. There, at one mean-value k-point, away from Γ, VASP relaxed seven defect structures with PBEsol, and then, with r²SCAN, the best at each charge that the defect held. A relaxation stops, often at its first step in the second functional, once it is predicted to gain under 4 meV more in the first or 8 meV in the second, and that gain is counted. One that runs out of steps may have up to 50 meV left. The size correction (after Kumagai and Oba) uses a static permittivity of 4.9 to 10.1 by axis.", "The remaining notes are on the crystal's structure and ground state.", "The gap in r²SCAN is typically 20 to 30% too narrow, by our tests."], "caution": "Some of these results are doubtful; see the notes after them.", "structure": {"cell": {"a": 4.304, "b": 6.89, "c": 6.485, "beta": 95.08}, "sites": [["Lu", "2e", 0.0382, 0.25, 0.129], ["Se", "2e", 0.8181, 0.25, 0.6472], ["O", "2e", 0.0809, 0.25, 0.4732], ["O", "4f", 0.0499, 0.5725, 0.1796], ["F", "2e", 0.5372, 0.25, 0.1368]], "relaxed_in": "r²SCAN", "starting_structure": "a calculated one from the Materials Project"}, "values": {"host_band_gap_eV": 5.41, "stable_charges": [1, 0, -1], "further_charges_may_be_stable": true, "transition_levels": [{"charges": "+1/0", "above_valence_band_eV": 4.15, "below_conduction_band_eV": 1.27}, {"charges": "0/-1", "above_valence_band_eV": 5.36, "below_conduction_band_eV": 0.05}]}, "ground_state": {"method": "r²SCAN", "program": "our DFT code", "energy_above_hull_meV_per_atom": 2, "magnetic_order": "none"}, "notes_on_the_results": {"notes": ["VASP then ran HSE06 on three of the defect's structures and on the perfect cell, with the atoms held. Those are the states that were stable in r²SCAN or might become so, and the hybrid hasn't tested any other charge. The valence-band top is the perfect cell's highest level, moved by r²SCAN's step from its k-point to the true top, and the gap of 5.4 eV is HSE06's by our DFT code.", "As the Fermi level rises through the gap, the defect's charge goes from +1 to 0, then −1. (+1/0) lies 4.15 eV above the valence-band top and 1.27 eV below the conduction-band bottom. (0/−1) lies 5.36 eV above the valence-band top and 0.05 eV below the conduction-band bottom.", "Counting from the valence-band top, the study from r²SCAN's energies, in the same gap, has (+1/0) at 3.99 eV; (0/−1) at 5.14 eV. Not all of that study's levels are settled.", "At a charge of +1, its 2 nearest Lu (at first 2.15 Å away) move about 0.15 Å outwards. At a charge of 0, with one unpaired electron and 71% of the atoms' spin on two Lu, its 2 nearest Lu (at first 2.15 Å away) move about 0.05 Å inwards. At a charge of −1, its 2 nearest Lu (at first 2.15 Å away) move about 0.15 Å inwards.", "The study in r²SCAN has these doubts, which the hybrid hasn't tested. With the Fermi level at the conduction-band bottom, O on F's site and a distant vacancy of O together cost 5.6 eV less, so there this vacancy may turn into such a pair.", "The level (0/−1) lies so near the conduction-band bottom that the charge −1 may not be stable. In the study in r²SCAN, the last electron at a charge of −1 is bound hardly more deeply, if at all, than one that traps itself in the perfect crystal, which gains 1.26 eV with its self-interaction avoided. So it may belong or pass to the host, and that charge may not be stable. HSE06 often makes so wide a gap too narrow, by a few tenths of an eV or, in the widest, by over 2 eV, so levels may lie further from one edge or both than is given, and one just inside the true gap may be missed.", "Another form of this crystal is 1 meV per atom lower, so this one may be unstable to a distortion that this supercell can't hold."]}, "run_times": {"this_property": ["Our DFT code, r²SCAN single point (12 atoms, 48 k-points): 7 s on 4 vCPUs (AMD EPYC).", "Our DFT code, HSE06 single point with band energies (12 atoms, 36 k-points, bands at 2 k-points): 46 s on 16 vCPUs (Intel Xeon).", "Our DFT code, r²SCAN single point with band energies (12 atoms, 112 k-points, bands at 4 k-points): 7 s on 4 vCPUs (AMD EPYC).", "Our DFT code, r²SCAN DFPT Γ-point phonons, permittivity and Born charges with their ground state (12 atoms, 48 k-points, further k-points of its own for the field's response): 30 s on 16 vCPUs (AMD EPYC).", "pydefect, finite-size charge corrections, 8 runs: 2 to 3 s each on 4 vCPUs (AMD EPYC), summing to 17 s.", "Its runs, timed or not, include those on the perfect crystal, and the semilocal search for the defect's structures."]}}